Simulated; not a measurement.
{"formula": "CaFePdAs2", "space_group": "I-4m2", "property": "band gap", "method": {"name": "HSE06, without phonons or spin–orbit coupling", "program": "dft", "known_error": "In our tests HSE06 closed several narrow gaps, of up to 0.3 eV, and an optical one of 0.75 eV. A zero can also be false where the real crystal has a lower symmetry."}, "notes": ["The run keeps the crystal's symmetry, so it could miss a gap that needs orbitals or charges to order.", "The remaining notes are on the crystal's structure and ground state.", "r²SCAN puts the magnetic metals Cr, Fe and Co too low in energy beside many of their compounds, so one that has been made can seem unstable, most of all where that element is among its competing phases.", "r²SCAN can give a metal moments that are too large, or that the real one lacks, and can choose the wrong order."], "values": {"band_gap_eV": 0.0}, "structure": {"cell": {"a": 4.161, "c": 10.712}, "sites": [["Ca", "2a", 0, 0, 0], ["Fe", "2c", 0, 0.5, 0.25], ["Pd", "2d", 0, 0.5, 0.75], ["As", "4e", 0, 0, 0.3735]], "relaxed_in": "r²SCAN", "starting_structure": "a calculated one from the Open Quantum Materials Database"}, "ground_state": {"method": "r²SCAN", "program": "dft", "energy_above_hull_meV_per_atom": 54, "band_gap_eV": 0.0, "magnetic_order": "antiferromagnetic"}, "run_times": {"this_property": ["HSE06 single point with band energies (10 atoms, 90 k-points, bands at 11 k-points, spin-polarised): 55 s on 16 vCPUs (AMD EPYC).", "HSE06 single point (10 atoms, 90 k-points, spin-polarised): 43 s on 16 vCPUs (AMD EPYC).", "Together these used 26 vCPU-minutes."]}}